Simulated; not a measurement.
{"formula": "Ba2Cu2ThSe5", "space_group": "C2/m", "property": "spin–orbit splittings at the band edges", "method": {"name": "r²SCAN with spin–orbit coupling", "program": "dft", "known_error": "In our tests on 11 semiconductors with no atom heavier than tellurium, r²SCAN's split-off energies were typically 5% under the measured ones (in Carrier and Wei, arXiv:cond-mat/0403409), while its gaps are usually too narrow, and its spin splittings have had only one test against measurement (Sakano et al., arXiv:1205.3005)."}, "notes": ["The bands, and so the gap, were made self-consistent with spin–orbit coupling, with no atom moved.", "The crystal has an inversion, which with time reversal keeps every level twofold, so no band's spins are split.", "Coordinates of k are in the reciprocal axes of the conventional cell.", "The remaining notes are on the crystal's structure and ground state.", "r²SCAN+rVV10 puts Cu's and Ag's filled d levels too high, so such a compound's gap is typically 0.6 to 1.1 eV too narrow, and can close."], "structure": {"cell": {"a": 14.08, "b": 4.255, "c": 9.734, "beta": 115.63}, "sites": [["Ba", "4i", 0.1753, 0, 0.6928], ["Cu", "4i", 0.4482, 0, 0.7084], ["Th", "2a", 0, 0, 0], ["Se", "2d", 0, 0.5, 0.5], ["Se", "4i", 0.149, 0, 0.3165], ["Se", "4i", 0.3807, 0, 0.0652]], "relaxed_in": "r²SCAN+rVV10", "starting_structure": "a calculated one from the Open Quantum Materials Database"}, "values": {"r²SCAN_gap_without_the_coupling_eV": 0.89, "r²SCAN_gap_with_the_coupling_eV": 0.85, "valence_top_at": "Γ", "conduction_bottom_at": "zone-boundary point k = (1, 0, 0)", "valence_spin_splitting_meV": 0, "valence_spin_splitting_coefficient_α_eV_Å": 0, "conduction_spin_splitting_meV": 0, "conduction_spin_splitting_coefficient_α_eV_Å": 0}, "ground_state": {"method": "r²SCAN+rVV10", "program": "dft", "energy_above_hull_meV_per_atom": 0, "magnetic_order": "none"}, "notes_on_the_results": {"notes": ["Without the coupling, neither edge is a threefold level that lies clear of the other bands, so no split-off energy is given."]}, "run_times": {"this_property": ["r²SCAN single point, 2 runs (10 atoms): 9 s (36 k-points) and 19 s (144 k-points) on 4 vCPUs (AMD EPYC).", "r²SCAN single point with band energies (10 atoms, 108 k-points, bands at 125 k-points): 17 s on 16 vCPUs (AMD EPYC).", "r²SCAN single point with band energies (10 atoms, 108 k-points, bands at 10 k-points): 18 s on 4 vCPUs (AMD EPYC).", "r²SCAN+SOC single point with band energies (10 atoms, 54 k-points, with a search for the band edges over many further k-points): 21 s on 16 vCPUs (AMD EPYC).", "Together these used 13 vCPU-minutes."]}}